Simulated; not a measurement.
{"material": "anatase TiO₂ with 1 In for Ti and 1 Sb for Ti in 16 formula units, in the lowest arrangement found, stress-free", "wanted": "its permittivity, soft modes and gap, as a capacitor's dielectric", "series": ["anatase TiO₂ with 1 M for Ti and 1 Sb for Ti in 16 formula units, in the lowest arrangement found, stress-free: M changes", "anatase TiO₂ with n times 1 In for Ti and 1 Sb for Ti, in the lowest arrangement found, stress-free: the share changes", "anatase TiO₂ with 1 In for Ti in 16 formula units, made neutral, in the lowest arrangement found, stress-free: what makes it neutral changes", "anatase TiO₂ with 1 In for Ti and 1 M for Ti in 16 formula units, in the lowest arrangement found, stress-free: M changes"], "method": "Plane-wave PAW DFT in VASP 6.6.1 (a patched build, r10), at 0 K and without spin, in a neutral periodic cell, Ti₁₄InSbO₃₂. It has a cutoff of 600 eV, mostly the GW potentials, a correction for Pulay stress, and 4 k-points, moved a quarter of a step off Γ. The learned potential PET-MAD relaxed all 5 distinct arrangements of the added and missing atoms. It then searched for distortions from 184 shaken starts, and PBEsol relaxed its lowest 4 minima and went on from the lowest. The arrangements had two searches, of which the second and longer favoured symmetric ones, and replaced the first only if PBEsol put it 3 meV per formula unit lower. Each functional relaxed the atoms and the lattice itself, and went on downhill wherever a vibration at Γ was unstable, alone or with a strain, whose stiffness was taken from the learned potential. So only distortions with this cell's period were tried. Force constants are by central differences: along all 141 directions in PBEsol, and along the soft and polar ones (23 in r²SCAN+rVV10 and 25 in the LDA) in the others, with PBEsol's between the rest. Optical permittivities and Born charges are by perturbation theory, which VASP doesn't have for meta-GGAs. So each permittivity that is labelled r²SCAN+rVV10 has that functional's structure and forces, but PBEsol's optical part and Born charges on that structure. For fields of 1 MV/cm, the atoms are relaxed at fixed strain under the field's forces on their zero-field Born charges, with the symmetry that the field leaves. Gaps are on a finer mesh through Γ. A hybrid's is for the r²SCAN+rVV10 structure, as PBEsol's gap there plus the hybrid's change from it on a coarse mesh. The dielectric-dependent hybrid is PBE0 with its share of exact exchange set to 1 over PBEsol's mean optical permittivity there.", "definitions": "Permittivities are relative and at fixed strain, for one domain with classical ions at 0 K, and have no part from moving walls, hopping defects or carriers. a, b and c are the conventional axes of the ideal anatase structure, as this cell deforms them. Where it shears them, values along a, b and c are along the three perpendicular directions that lie nearest to them. A mean is a third of the trace. A numerical range is for every force constant being 0.1 eV/Å² stiffer or softer, and a permittivity is given as over a value where a direction that carries a dipole is too flat to resolve. The permittivity between two fields is the change in electric displacement over the change in field, each applied to the relaxed cell. An axis's soft mode is the lowest transverse vibration that gives at least a tenth of the ions' permittivity along it, or else the one that gives most. Where several give about a tenth, a slight change in the forces can change which that is. A negative frequency is an imaginary one. A polar distortion is one that allows a polarisation which the ions on their ideal sites wouldn't, and may be only a dopant's off-centring. Shifts are from the nearest ideal sites, less the anions' mean shift. Their polarisation has no part from the electrons, and includes that of the atoms that move around a dopant or vacancy, which isn't ferroelectricity. Space groups hold within 0.012 Å, and coordinations are Hoppe's effective ones. A cell's framework is the bonds of the cations on Ti's sites, up to 1.3 times each one's mean length. The cell counts as its phase while it keeps most of the ideal framework's bonds, gains few others, and keeps roughly its shape, so it may be tilted, distorted, or rebuilt around a dopant.", "known_errors": ["Against measurements, where the first method is judged by marks that were set beforehand. In these checks alone, a cell with any polar distortion counts as having a 1/ε of 0, since none of the measured crystals is ferroelectric.", "1/ε of rutile, anatase, SnO₂ and GeO₂ at room temperature, in r²SCAN+rVV10, PBEsol and the LDA: 7 values are off by a mean 27%, 31% and 21%, or with signs −23%, −31% and −19% (mark 20%). That misses.", "1/ε of rutile, titanates and BaZrO₃ under 50 K, in r²SCAN+rVV10, PBEsol and the LDA: 6 values are off by a mean 32%, 49% and 31%, or with signs −27%, −49% and −2.7% (mark 20%). That misses.", "1/ε between undoped oxides or their axes, in r²SCAN+rVV10, PBEsol and the LDA: 20 changes are off by 23%, 24% and 26% of their mean size (mark 50%); the sign is right in 20, 20 and 20 of 20 (mark 80%). That passes. Scored again afterwards, with each polar cell's own permittivity: 20 changes are off by 24%, 26% and 26% of their mean size; the sign is right in 20, 19 and 20 of 20.", "1/ε with doping or alloying, in rutile, perovskites and MgO, where Al in rutile has only a sign, in r²SCAN+rVV10, PBEsol and the LDA: 7 changes are off by 132%, 122% and 136% of their mean size (mark 50%); the sign is right in 8, 5 and 7 of 10 (mark 80%). That misses. Scored again afterwards, with each polar cell's own permittivity: 7 changes are off by 62%, 72% and 63% of their mean size; the sign is right in 8, 6 and 7 of 10.", "SrTiO₃'s permittivity between ±1 MV/cm at room temperature, from a fit that is probably extrapolated, and which of two directions in rutile a field lowers more, in r²SCAN+rVV10, PBEsol and the LDA: 1 value is off by 39%, 54% and 17%, or with signs 39%, 54% and 17% (mark 30%); the sign is right in 1, 1 and 1 of 1 (mark 100%). That misses.", "Undoped oxides' soft modes at room temperature, in r²SCAN+rVV10, PBEsol and the LDA: 11 values are off by a mean 17%, 27% and 15%, or with signs −14%, −27% and −9% (mark 15%). That misses.", "Undoped oxides' lattice constants at room temperature, in r²SCAN+rVV10, PBEsol and the LDA: 12 values are off by a mean 0.2%, 0.3% and 1.2%, or with signs −0.2%, −0.3% and −1.2% (mark 0.5%). That passes.", "Undoped oxides' optical permittivity, which for the first method is PBEsol's on its structure, in r²SCAN+rVV10, PBEsol and the LDA: 7 values are off by a mean 15%, 16% and 15%, or with signs 15%, 16% and 15% (mark 10%). That misses.", "Undoped oxides' gaps, mostly optical ones, in HSE06, the dielectric-dependent hybrid, r²SCAN+rVV10, PBEsol and the LDA: 18 values are off by a mean 8%, 6%, 29%, 42% and 40%, or with signs −2.6%, 3.0%, −29%, −42% and −40% (mark 10%); 11 changes are off by 38%, 20%, 38%, 48% and 43% of their mean size (mark 50%); the sign is right in 10, 11, 10, 9 and 10 of 11 (mark 80%). That passes.", "A ferroelectric cell's permittivity is that of one frozen domain. So a dopant or strain that makes it more polar can lower it here, and yet raise it at room temperature, by bringing the Curie point nearer. No such permittivity has a check against measurements.", "A finer k-mesh moved a soft mode's force constant by up to 0.1 eV/Å² in rutile, anatase and SrTiO₃, which is about 3% of a permittivity of 100, and 30% of one of 1,000. Equivalent axes can differ by as much. Four cases were repeated whole on finer meshes, which moved their gaps by under 1%.", "In the first 63 repeats in Quantum ESPRESSO, with other potentials, PBEsol's 1/ε differed by a median 3%. Soft crystals differed more: KTaO₃'s permittivity was about 330 here and 2,500 there, and BaO's 109 and 75.", "A doped cell is one arrangement, and not an average over them. So the arrangement, and the cell's shape, can decide the sign of a change, and of a trend with the share.", "The learned potential slightly favours polar forms. Of the first 135 cells that were searched again from another seed, two ended lower, by 1 and 4 meV per formula unit. "], "doubts": ["Some of these results are doubtful; see the notes after them."], "static_permittivity_along_a_b_c": {"r²SCAN+rVV10": [80.7, 55.3, 24.9], "PBEsol": [65.0, 61.9, 26.2], "LDA": [131, 49.5, 23.8]}, "mean_static_permittivity": {"r²SCAN+rVV10": 53.6, "PBEsol": 51.1, "LDA": 68.3}, "principal_static_permittivities": {"r²SCAN+rVV10": [24.3, 55.2, 81.4], "PBEsol": [25.6, 61.3, 66.3], "LDA": [23.7, 49.6, 131]}, "optical_permittivity_along_a_b_c": {"PBEsol on the r²SCAN+rVV10 structure": [6.4, 6.29, 5.91], "PBEsol": [6.37, 6.27, 5.9], "LDA": [6.43, 6.3, 5.91]}, "along a (the most polarisable axis in PBEsol)": {"static_permittivity's_numerical_range": {"r²SCAN+rVV10": [75.0, 89.5], "PBEsol": [63.0, 67.5], "LDA": [106, 201]}, "permittivity_between_fields_of_±1_MV_per_cm": {"r²SCAN+rVV10": 73.3, "PBEsol": 80.1, "LDA": 65.1}, "polarisation_gained_in_each_field_uC_per_cm2": {"r²SCAN+rVV10": [4.93, 7.87], "PBEsol": [4.82, 9.19], "LDA": [5.67, 5.67]}, "energy_stored_in_each_field_J_per_cm3": {"r²SCAN+rVV10": [2.31, 2.5], "PBEsol": [2.32, 2.53], "LDA": [2.39, 2.39]}}, "soft_mode_along_a_b_c_per_cm": {"r²SCAN+rVV10": [50, 243, 314], "PBEsol": [109, 231, 302], "LDA": [36, 244, 320]}, "its_share_of_the_ions'_permittivity": {"r²SCAN+rVV10": [0.28, 0.54, 0.18], "PBEsol": [0.1, 0.35, 0.26], "LDA": [0.61, 0.54, 0.21]}, "the_cell's_lowest_and_highest_optical_vibration_per_cm": {"PBEsol": [57, 823]}, "gap_eV": {"r²SCAN+rVV10": 2.62, "PBEsol": 2.23, "LDA": 2.19, "HSE06": 3.77, "dielectric-dependent hybrid": 3.69}, "dielectric-dependent_hybrid's_share_of_exact_exchange": 0.161, "space_group": {"r²SCAN+rVV10": "P1, with a polar distortion", "PBEsol": "P1, with a polar distortion", "LDA": "Pm, whose arrangement is itself polar"}, "a_b_c_A": {"r²SCAN+rVV10": [3.792, 3.803, 9.68], "PBEsol": [3.788, 3.802, 9.719], "LDA": [3.758, 3.772, 9.633]}, "angles_deg": {"r²SCAN+rVV10": [90.0, 89.9, 90.0], "PBEsol": [90.0, 89.9, 90.0], "LDA": [90.0, 90.0, 90.0]}, "volume_per_formula_unit_A3": {"r²SCAN+rVV10": 34.91, "PBEsol": 34.99, "LDA": 34.13}, "mean_polar_shift_of_Ti_along_a_b_c_A": {"r²SCAN+rVV10": [0.005, -0.003, 0.002], "PBEsol": [0.007, -0.004, 0.003], "LDA": [0.0, -0.003, 0.002]}, "polarisation_of_the_ions'_shifts_by_formal_charges_uC_per_cm2": {"r²SCAN+rVV10": 1.3, "PBEsol": 1.6, "LDA": 1.1}, "what_explains_them_in_r²SCAN+rVV10": {"by_element": {"Ti": {"mean_bond_A": 1.948, "shortest_bond_A": 1.833, "coordination": 5.9, "largest_shift_A": 0.11, "mean_PBEsol_born_charge_along_a_b_c_e": [6.32, 6.24, 5.55]}, "Sb": {"mean_bond_A": 1.964, "shortest_bond_A": 1.95, "coordination": 6.0, "largest_shift_A": 0.07, "mean_PBEsol_born_charge_along_a_b_c_e": [5.82, 5.97, 5.05]}, "In": {"mean_bond_A": 2.1, "shortest_bond_A": 2.056, "coordination": 5.9, "largest_shift_A": 0.04, "mean_PBEsol_born_charge_along_a_b_c_e": [3.9, 3.81, 3.76]}, "O": {"largest_shift_A": 0.18, "mean_PBEsol_born_charge_along_a_b_c_e": [-3.07, -3.03, -2.7]}}, "framework's_bonds": {"ideal": 96, "lost": 0, "new": 0}, "valence_edge": {"over_the_mean_potential_at_the_oxygen_cores_eV": 122.32, "elements'_shares": {"O": 0.95}}, "conduction_edge": {"over_the_mean_potential_at_the_oxygen_cores_eV": 124.94, "elements'_shares": {"Ti": 0.97}}}, "changes": {"from": "anatase TiO₂, stress-free", "1000 over the mean static permittivity": {"r²SCAN+rVV10": -2.3, "PBEsol": 0.3, "LDA": -7.8, "methods_agree_on_the_sign": "too close to tell"}, "the permittivity between fields of ±1 MV/cm along the most polarisable axis": {"r²SCAN+rVV10": 16.0, "PBEsol": 17.5, "LDA": 12.0, "methods_agree_on_the_sign": "yes"}, "the gap, in eV": {"r²SCAN+rVV10": 0.07, "PBEsol": 0.09, "LDA": 0.08, "HSE06": 0.08, "dielectric-dependent hybrid": 0.19, "methods_agree_on_the_sign": "yes"}}, "r²SCAN+rVV10_structure": {"cell_A": [[7.584, 0.0, 0.004], [0.0, 7.607, -0.001], [0.005, -0.002, 9.68]], "fractional_positions": {"Ti": "0.9998 0.9973 0.0000; 0.2406 0.2483 0.5078; 0.9996 0.2514 0.2434; 0.2488 0.9973 0.7499; 0.0005 0.5016 0.9961; 0.2457 0.7504 0.5001; 0.9996 0.7503 0.2492; 0.2542 0.5024 0.7436; 0.4998 0.9938 0.9972; 0.7572 0.2484 0.5080; 0.7518 0.9973 0.7500; 0.7518 0.7501 0.5003; 0.4997 0.7535 0.2605; 0.7570 0.5025 0.7443", "Sb": "0.4996 0.2503 0.2566", "In": "0.5003 0.5030 0.9971", "O": "0.9997 0.9995 0.2052; 0.2485 0.2477 0.7051; 0.9993 0.2479 0.4570; 0.2484 0.9988 0.9547; 0.2473 0.9995 0.5431; 0.9998 0.2489 0.0443; 0.2449 0.2490 0.2955; 0.0000 0.0005 0.7924; 0.0000 0.5007 0.2041; 0.2477 0.7524 0.7050; 0.9994 0.7518 0.4575; 0.2370 0.5004 0.9452; 0.2461 0.5003 0.5390; 0.9998 0.7511 0.0437; 0.2472 0.7515 0.2960; 0.0007 0.4998 0.7814; 0.4997 0.9979 0.2189; 0.7517 0.2479 0.7053; 0.4995 0.2480 0.4608; 0.7513 0.9988 0.9548; 0.7513 0.9994 0.5434; 0.4998 0.2365 0.0533; 0.7543 0.2491 0.2955; 0.5000 0.9987 0.7943; 0.4997 0.5031 0.2235; 0.7525 0.7522 0.7053; 0.4995 0.7522 0.4614; 0.7633 0.5005 0.9453; 0.7538 0.5003 0.5392; 0.4998 0.7650 0.0563; 0.7520 0.7514 0.2961; 0.5000 0.5010 0.7732"}}, "notes_on_the_results": {"doubts": ["In the LDA a vibration that carries a dipole is so soft that the static permittivity along a (the most polarisable axis in PBEsol) is uncertain by more than 20%.", "The cell has a polar distortion in r²SCAN+rVV10 and PBEsol but not in the LDA, so their static permittivities may lie on opposite sides of a polar instability.", "In PBEsol a field of 1 MV/cm seems to switch the cell to another polarisation or form, which may even lie slightly lower, so the permittivity between the fields includes that jump, and may not be reversible.", "In r²SCAN+rVV10, PBEsol and the LDA the cell is polar, so its permittivity may be a frozen ferroelectric's, and far from that at room temperature."]}, "run_times": ["a search with the learned potential PET-MAD (48 atoms): 215 s on 16 vCPUs (Intel Xeon).", "a search with the learned potential PET-MAD (48 atoms): 407 s on 32 vCPUs (AMD EPYC).", "PBEsol relaxation in VASP, 5 runs (48 atoms): 316 to 714 s each on 32 vCPUs (AMD EPYC, Intel Xeon).", "PBEsol forces on displaced atoms in VASP, 11 runs (48 atoms): 1,940 to 4,501 s each on 32 vCPUs (AMD EPYC, Intel Xeon).", "r²SCAN+rVV10 relaxation in VASP, 2 runs (48 atoms): 563 to 1,391 s each on 32 vCPUs (Intel Xeon).", "PBEsol permittivity and Born charges by perturbation theory in VASP, 2 runs (48 atoms): 3,312 to 4,691 s each on 32 vCPUs (AMD EPYC, Intel Xeon).", "r²SCAN+rVV10 forces on displaced atoms in VASP, 6 runs (48 atoms): 1,739 to 3,062 s each on 32 vCPUs (AMD EPYC, Intel Xeon).", "r²SCAN+rVV10 relaxation under constant forces in VASP, 5 runs (48 atoms): 1,251 to 2,008 s each on 32 vCPUs (AMD EPYC, Intel Xeon).", "r²SCAN+rVV10 levels on a fine mesh in VASP (48 atoms): 1,626 s on 32 vCPUs (AMD EPYC).", "PBEsol relaxation under constant forces in VASP, 3 runs (48 atoms): 409 to 1,223 s each on 32 vCPUs (AMD EPYC, Intel Xeon).", "PBEsol levels on a fine mesh in VASP, 2 runs (48 atoms): 775 to 1,293 s each on 32 vCPUs (AMD EPYC, Intel Xeon).", "LDA relaxation in VASP (48 atoms): 1,075 s on 32 vCPUs (AMD EPYC).", "LDA forces on displaced atoms in VASP, 2 runs (48 atoms): 763 to 1,954 s each on 32 vCPUs (AMD EPYC, Intel Xeon).", "LDA permittivity and Born charges by perturbation theory in VASP (48 atoms): 3,396 s on 32 vCPUs (AMD EPYC).", "LDA relaxation under constant forces in VASP (48 atoms): 830 s on 32 vCPUs (AMD EPYC).", "LDA levels on a fine mesh in VASP (48 atoms): 905 s on 32 vCPUs (AMD EPYC).", "HSE06 single point in VASP (48 atoms): 1,470 s on 32 vCPUs (Intel Xeon).", "dielectric-dependent hybrid single point in VASP (48 atoms): 1,314 s on 32 vCPUs (Intel Xeon)."]}